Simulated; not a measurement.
{"formula": "K2Na3InO4", "space_group": "Pnnm", "property": "Bader charges", "method": {"name": "r²SCAN, with Bader's analysis of the density", "program": "our DFT code", "known_error": "In our tests on over 100 crystals, our DFT code's and VASP's mean charges of an element differed by 0.01 e in the median, and by about 0.3 e at most, in perchlorates, where our DFT code's match a calculation with all the electrons."}, "notes": ["A Bader charge is not an oxidation state: in a salt it's usually smaller, and in an alloy it also counts how the atoms share the space.", "Our own script averages the atoms' charges, and gives any maximum of the density on a bond between two like atoms of a non-metal or metalloid to those atoms.", "The remaining notes are on the crystal's structure and ground state.", "The gap in r²SCAN is typically 20 to 30% too narrow, by our tests."], "values": {"mean_charges_e": {"K": 0.81, "Na": 0.84, "In": 1.65, "O": -1.45}, "mean_basin_volumes_Å3": {"K": 20.5, "Na": 8.8, "In": 16.2, "O": 20.3}}, "structure": {"cell": {"a": 9.212, "b": 9.504, "c": 7.533}, "sites": [["K", "4e", 0, 0, 0.2438], ["K", "4g", 0.2667, 0.2637, 0], ["Na", "4g", 0.2629, 0.925, 0], ["Na", "8h", 0.0175, 0.3495, 0.2487], ["In", "4g", 0.2274, 0.6284, 0], ["O", "4g", 0.0578, 0.778, 0], ["O", "4g", 0.4314, 0.7234, 0], ["O", "8h", 0.1994, 0.5164, 0.2327]], "relaxed_in": "r²SCAN", "starting_structure": "a measured one from the Crystallography Open Database"}, "ground_state": {"method": "r²SCAN", "program": "our DFT code", "energy_above_hull_meV_per_atom": 0, "magnetic_order": "none"}, "run_times": {"this_property": ["Our DFT code, r²SCAN single point with Bader charges (40 atoms, 72 k-points): 25 s on 16 vCPUs (AMD EPYC)."]}}